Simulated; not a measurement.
{"what": "Modifying a surface, as before an etch: OH replaced by F, on hydroxylated wurtzite ZnO(0001), with 5.6 bridging OH per nm²", "coverage": "4 exchanges in the cell, which is 3.7 per nm², or 1/3 for each (1×1) cell of the unreconstructed face", "series": "The coverage changes, through 1, 2, 4 and 6 in the cell.", "method": "Plane-wave PAW DFT in our DFT code, with a smooth cutoff centred on 570 eV, a Γ-centred 2×2 mesh, a dipole correction, and Gaussian smearing of 0.02 eV, extrapolated to zero. Slabs and gases were relaxed in r²SCAN+rVV10. RPBE, rev-vdW-DF2 and HSE06 are single points on the r²SCAN+rVV10 structures and lattice, and of those only rev-vdW-DF2 has dispersion. The cell keeps the untreated lattice, so a modified layer can be strained. Energies have no zero-point, thermal or spin–orbit terms, and none is a barrier. Each slab's energy had a search for lower electronic states, spin-polarised ones included (a lighter one in HSE06). Each gas is the lowest of a few shapes, in each functional's own lowest spin, which needn't be the measured ground state.", "starting_surface": "Zn₄₈H₁₂O₅₄, over 108.1 Å². The slab was cut from the bulk crystal, with 4 bilayers, of which the lowest 2 are held. It has one OH for every two top Zn, at places that were sought with the learned potential PET-MAD and ranked in r²SCAN+rVV10. Its back has H on half of the O, which fills its bands. The slab is undoped, so the field of the crystal's spontaneous polarisation isn't screened by carriers.", "search": "Basin hopping with short anneals, on the learned potentials PET-MAD-XS and PET-MAD-S (1.6), which have no spin, tried 8,079 structures, with the added atoms on the surface, in its bonds and beneath it. The lowest structures at a lower coverage (repeated at other sites) and with other added elements were also tried here, first on a learned potential. The surface's own atoms could move, but none was added or lost beyond the exchange, which fixes only the net composition. A structure didn't count if a molecule had come off (but for a hydride that hydrogen bonds hold), if two like added atoms had bonded, if one lay among the held atoms, or if it stood over 6 Å above the starting top. DFT calculated 17 of them and relaxed 17, with PET-MAD-S choosing the optimiser's steps. The lowest in this cell needn't be the real surface's form, nor one that it can reach.", "known_errors": "This surface's values haven't been checked against measurements. On elemental metals, r²SCAN+rVV10 overbound 14 measured adatoms by a mean 12% of their bonds (0.41 eV), and RPBE erred by 5%. Against nine measured enthalpies of reactions among main-group gases, the bare electronic energies were off by a mean 2% (0.16 eV) in r²SCAN+rVV10, 8% in RPBE, 5% in rev-vdW-DF2 and 2% in HSE06. Against four of tungsten's fluorides, which also lack spin–orbit coupling, r²SCAN+rVV10 overbound by a mean 7% (0.9 eV). Removal energies haven't been checked against measurements, and aren't etch rates. They can jump by several eV between coverages, with how well the hole heals. Of about 1,600 whose remaining atoms another calculation also reached, a fifth were over 10% lower with the rest in its lowest known form. RPBE's removal energies can be far below the others'. In one test each on Si, TiN and HfO₂, relaxing the slabs in RPBE at its own volume raised them by 1, 5 and 19% (up to 0.65 eV), which closed under a fifth of that difference. A second search, twice as hard and from another seed, ended over 0.05 eV a cell above or below the first in 3 of 78 plain overlayers, and in 33 of 76 rebuilt layers. Those 33 differed by a median 3% of the mean reaction energy (0.04 eV), and four by over 10%. On the same structures and one k-point, VASP differed from our DFT code by a mean 0.7% in both 173 reaction energies (0.01 eV) and 100 removal energies (0.03 eV).", "lowest_structure_in_r²SCAN+rVV10": "The added atoms lie on the surface, and break none of its back bonds.", "reaction_energies_eV (negative is downhill)": [{"reaction": "OH(surface) + HF(g) → F(surface) + H₂O(g)", "mean_from_the_starting_surface": {"r²SCAN+rVV10": -0.43, "RPBE": -0.47, "rev-vdW-DF2": -0.38, "HSE06": -0.46}, "methods_on_its_sign": "they agree", "mean_from_2_to_4_in_the_cell": {"r²SCAN+rVV10": -0.37, "RPBE": -0.39, "rev-vdW-DF2": -0.3, "HSE06": -0.39}}, {"reaction": "OH(surface) + 1/2 F₂(g) → F(surface) + 1/2 O₂(g) + 1/2 H₂(g)", "mean_from_the_starting_surface": {"r²SCAN+rVV10": -0.76, "RPBE": -0.81, "rev-vdW-DF2": -0.66, "HSE06": -0.75}, "methods_on_its_sign": "they agree"}], "taking_off_an_atom": {"about": "The energy to take one atom of the surface into the gas, alone or with ligands from within 5 Å. PET-MAD-S ranked up to 12 unlike atoms that have enough within that reach, mostly with only their own and the nearest others, and DFT relaxed what the easiest of those left behind. That had no further search, so each value is an upper bound on its reaction's energy in this cell. A lone atom was taken from a modified site. Bonds and moves are net changes, since a like atom can drop into the hole. Only these products were tried.", "from_this_surface": [{"leaves_as": "ZnF₂(g)", "its_unpaired_electrons_in_r²SCAN+rVV10": 0, "energy_eV": {"r²SCAN+rVV10": 4.32, "RPBE": 2.69, "rev-vdW-DF2": 3.63, "HSE06": 3.55}, "methods_on_the_sign": "they agree", "bonds_cut": {"Zn–F": 4, "Zn–O": 3}, "its_ligands": "It had 1 of its 2 ligands, and took 1 from other atoms.", "atoms_tried": 6, "largest_move_of_the_rest_Å": 0.37}]}, "the_modified_layer": {"about": "All in r²SCAN+rVV10, as means over each group. For the surface's own atoms, two numbers are the values before and after the modification. Bonds are judged by distance. A back bond joins two of the starting surface's atoms, other than H and terminal groups, and counts as broken once it's 25% longer or another atom has gone into it. ICOHP (more negative for a stronger covalent bond, and not a bond energy) and the bond order ICOBI come from our DFT code's own, still provisional projection, and compare only between bonds of the same elements. Bader's charges are left out where their basins are in doubt. Löwdin's depend on the projection, and show only trends.", "added_atoms": [{"atoms": "3 F, bonded to 3 Zn", "height_over_those_Å": 1.25, "Bader_charge_e": -0.79, "Löwdin_charge_e": -0.73, "F–Zn": {"length_Å": 2.17, "range_Å": [2.06, 2.39], "ICOHP_eV": -0.98, "ICOBI": 0.12}}, {"atoms": "1 F, bonded to 2 Zn", "height_over_those_Å": 1.33, "Bader_charge_e": -0.79, "Löwdin_charge_e": -0.73, "F–Zn": {"length_Å": 2.086, "ICOHP_eV": -1.17, "ICOBI": 0.14}}], "lowest_and_highest_added_atom_over_the_starting_top_Å": [-1.01, -0.98], "mean_distance_to_the_nearest_like_added_atom_Å": {"F": 5.23}, "the_surface's_atoms": [{"atoms": "11 Zn, bonded to 1 F of the added atoms", "rise_Å": -0.02, "Bader_charge_e": [1.31, 1.33], "change_of_Löwdin_charge_e": 0.01, "back_bonds_an_atom": {"before": 4.5, "kept": 3.5, "lost_in_the_exchange": 1.0}, "kept_back_bonds": {"to": "O", "length_Å": [2.005, 1.996], "ICOHP_eV": [-1.89, -1.91], "ICOBI": [0.246, 0.248]}}], "broken_back_bonds_in_the_cell": 0}, "levels_eV": {"about": "The edges are the highest filled and lowest empty levels on the mesh, from the vacuum over the top face. The whole slab's are often states of its untreated back, so the upper half's take only levels with a third or more of their weight above about the starting slab's middle, and can jump by 1 eV or more as a level crosses that share. They are a thin slab's, which may be surface states, and aren't the bulk's ionisation energy or electron affinity.", "edges": {"r²SCAN+rVV10": {"before": {"whole_slab": [-4.23, -2.66], "upper_half": [-4.23, -2.66]}, "after": {"whole_slab": [-5.94, -4.3], "upper_half": [-5.94, -4.3]}}, "HSE06": {"before": {"whole_slab": [-5.0, -2.15], "upper_half": [-5.0, -2.15]}, "after": {"whole_slab": [-6.76, -3.83], "upper_half": [-6.76, -3.83]}}}, "rise_of_the_vacuum_level_over_the_held_atoms'_potential": {"r²SCAN+rVV10": 1.71, "RPBE": 1.62, "rev-vdW-DF2": 1.66, "HSE06": 1.77}}, "other_structures": {"others_that_r²SCAN+rVV10_relaxed_to_within_0.01_to_0.2_eV_a_cell": 11, "some_with_other_sites_or_bonds (which needn't be the next lowest)": [{"r²SCAN+rVV10_energy_above_this_one_eV_a_cell": 0.02, "added_atoms": "4 F bonded to 3 Zn. Broken bonds of the surface's own: 0."}, {"r²SCAN+rVV10_energy_above_this_one_eV_a_cell": 0.05, "added_atoms": "3 F bonded to 3 Zn; 1 F bonded to 2 Zn. Broken bonds of the surface's own: 2. New ones: 2."}]}, "structure": {"about": "Relaxed in r²SCAN+rVV10, in Cartesian Å, and without its 78 deepest atoms.", "cell": [[11.174, 0.0, 0.0], [-5.587, 9.677, 0.0], [0.0, 0.0, 31.0]], "added": ["F 2.79 1.47 12.68", "F 8.38 1.47 12.68", "F 5.34 6.58 12.65", "F -0.25 6.58 12.65"], "others": ["H -0.07 3.23 13.64", "H 5.51 3.23 13.64", "O -0.05 3.22 12.68", "O 5.54 3.22 12.68", "Zn 0.95 1.71 11.54", "Zn 6.54 1.71 11.54", "Zn 0.77 4.75 11.50", "Zn 6.35 4.75 11.50", "Zn 9.38 3.10 11.49", "Zn 3.80 3.10 11.49", "Zn 0.69 7.90 11.34", "Zn 6.28 7.90 11.34", "Zn 3.75 6.42 11.30", "Zn -1.84 6.42 11.30", "Zn 3.52 0.13 11.30", "Zn 9.11 0.13 11.30", "O 7.42 6.35 10.91", "O 1.83 6.35 10.91", "O 1.62 9.56 10.88", "O -3.97 9.56 10.88", "O 1.94 3.27 10.81", "O 7.53 3.27 10.80", "O -1.16 8.17 10.74", "O 4.42 8.17 10.74", "O -0.87 1.53 10.70", "O 4.71 1.53 10.70", "O -1.03 4.79 10.69", "O 4.56 4.79 10.69"]}, "run_times": ["r²SCAN+rVV10 relaxation of the starting surface in our DFT code, with other functionals' single points (114 atoms): 723 s on 16 vCPUs (AMD EPYC).", "r²SCAN+rVV10 relaxations of a gas in our DFT code, with other functionals' single points, 6 runs (2 to 3 atoms): 29 to 1,851 s each on 8 vCPUs (AMD EPYC, Intel Xeon).", "r²SCAN+rVV10 relaxations with the treatment undone, in our DFT code (114 atoms): 144 s on 16 vCPUs (AMD EPYC).", "HSE06 single points in our DFT code, from r²SCAN+rVV10's states, 2 runs (110 to 114 atoms): 49 to 61 s each on one H200.", "basin hopping on the learned potentials PET-MAD-XS and PET-MAD-S (1.6), 2 runs (110 atoms): 1,333 to 1,768 s each on 16 vCPUs (AMD EPYC, Intel Xeon).", "r²SCAN+rVV10 relaxations of a coverage's candidates in our DFT code, with other functionals' single points, 2 runs (110 atoms): 627 to 2,162 s each on 16 vCPUs (AMD EPYC, Intel Xeon 6975P-C).", "relaxations with a learned potential, and not DFT, 2 runs (110 atoms): 1 s each on one shared H100.", "r²SCAN+rVV10 relaxations of the surfaces that products leave behind, in our DFT code, with other functionals' single points (107 atoms): 724 s on 16 vCPUs (AMD EPYC)."]}